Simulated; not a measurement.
{"formula": "InSn3", "space_group": "P2_1/m", "property": "optical response and colour of a metal", "method": {"name": "r²SCAN", "program": "dft", "known_error": "In our tests on 21 metals, its reflectance near 633 nm missed the measured one by 4 percentage points in the median, but by 19 to 28 in copper, TiN and AuAl₂, and in an earlier test by 38 in VN."}, "notes": ["The spectrum is that of independent particles, without local fields or spin–orbit coupling. The free electrons' damping isn't calculated, but taken as 0.1 eV. The transitions between bands are smeared by 0.1 eV, and their lifetimes, which would smooth peaks and dips, are left out.", "A reflectance is a flat surface's at normal incidence, and the colour is that of its mirror reflection in daylight. They and ε are means over polarisations. The film is free-standing and has that mean ε, and the sunlight is AM1.5G. The sphere is far smaller than the wavelength, and a value for a range is a mean over photon energy.", "The lowest plasmon is taken as the first energy at which ε₁ rises through zero with an ε₂ under 2, or under 5 if that zero is sharp. The strongest peak of energy loss can lie far higher. Over 8 eV ε₁ often grazes zero, so the plasmon can be many eV wide, and another zero could have counted. Its energy hasn't been tested against measurement.", "The remaining notes are on the crystal's structure and ground state.", "r²SCAN puts grey tin, the reference for Sn, about 0.1 eV per atom too far below white tin, the metal (against the real difference in Mehl et al., arXiv:2010.07168). So a metal's formation energy can be about 0.1 eV too high for each Sn atom, as our fit to measured intermetallics also finds, with a wide scatter. That changes its energy above the hull only where elemental Sn is a competing phase."], "caution": "The crystal's structure or ground state is in some doubt; see the notes after the results.", "values": {"unscreened_plasma_energy_of_free_electrons_eV": 6.43, "least_unscreened_plasma_energy_over_polarisations_eV": 5.66, "polarisation_of_plasmon_and_onset": "in the direction in which the crystal conducts best", "lowest_plasmon_eV": 12.57, "interband_onset_eV": null, "reflectance_percent": {"450 nm": 82, "550 nm": 82, "633 nm": 82, "650 nm": 82}, "permittivity_at_633_nm": {"ε1": -34, "ε2": 28}, "interband_ε2": {"0.5 eV": 179, "0.75 eV": 113, "1 eV": 74, "1.25 eV": 58, "1.5 eV": 47, "2 eV": 27, "3 eV": 9.2, "5 eV": 2.3}, "plasmonic_quality_−ε1/ε2_at_633_nm": 1.2, "colour_CIELAB": {"L*": 93, "a*": 0, "b*": 0, "C*": 0}, "sunlight_absorbed_by_an_opaque_piece_percent": 18, "daylight_through_a_10_nm_film_percent": 12, "width_of_hyperbolic_range_eV": 0.0, "absorption_of_a_small_sphere_in_water_um2_per_um3": {"400 to 700 nm": 6.1, "700 to 1350 nm": 1.8}, "mean_interband_ε2_from_800_to_2500_nm": 86}, "structure": {"cell": {"a": 6.684, "b": 3.45, "c": 9.899, "beta": 92.92}, "sites": [["In", "2e", 0.0333, 0.25, 0.3093], ["Sn", "2e", 0.3287, 0.25, 0.5556], ["Sn", "2e", 0.5615, 0.25, 0.1845], ["Sn", "2e", 0.8145, 0.25, 0.9375]], "relaxed_in": "r²SCAN", "starting_structure": "a calculated one from the Alexandria database"}, "ground_state": {"method": "r²SCAN", "program": "dft", "energy_above_hull_meV_per_atom": 156, "magnetic_order": "none"}, "notes_on_the_results": {"notes": ["The free electrons' plasma energy is 6.43 eV (7.1 along b, 6.5 at 23° from c and 5.7 at 20° from a). The plasmon is given for light polarised in the direction in which the crystal conducts best. With the transitions between bands, the lowest plasmon lies at 12.57 eV, where that polarisation's ε₁ rises through zero and ε₂, with the free electrons' part, is 0.18.", "For light polarised in the direction in which the crystal conducts best, the ε₂ of the transitions between bands is already over 1 at 0.3 eV, the lowest energy that is looked at, so no onset is given. A clear window, in which it stays under 1 just above the plasmon, is looked for only where the plasmon lies under 5 eV.", "At 633 nm, depending on the polarisation, the reflectance runs from 78 to 84%, a contrast of 6 points.", "The absorption of a small sphere of it in water has no strong, clear peak between 0.5 and 5 eV, but rises to 82 μm² per μm³ by 5 eV. The sphere's plasmon needs ε₁ near −3.5 and a small ε₂.", "The remaining notes are on the crystal's structure and ground state.", "The crystal's relaxation moved far from the starting structure."]}, "run_times": {"this_property": ["r²SCAN single point with independent-particle optics (8 atoms, 270 k-points, 135-point k-mesh for the optics, 121 bands, k·p interpolation between the k-points): 65 s on 4 vCPUs (AMD EPYC)."]}}